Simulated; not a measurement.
{"formula": "LaBe3P3", "space_group": "Pnma", "property": "band gap", "method": {"name": "HSE06, without phonons or spin–orbit coupling", "program": "dft", "known_error": "In our tests HSE06 closed several narrow gaps, of up to 0.3 eV, and an optical one of 0.75 eV. A zero can also be false where the real crystal has a lower symmetry."}, "caution": "The crystal's structure or ground state is in some doubt; see the notes after the results.", "values": {"band_gap_eV": 0.0}, "structure": {"cell": {"a": 11.456, "b": 3.734, "c": 10.706}, "sites": [["La", "4c", 0.1622, 0.25, 0.061], ["Be", "4c", 0.0512, 0.25, 0.7567], ["Be", "4c", 0.2067, 0.25, 0.3559], ["Be", "4c", 0.4364, 0.25, 0.9621], ["P", "4c", 0.1265, 0.25, 0.557], ["P", "4c", 0.361, 0.25, 0.7762], ["P", "4c", 0.4007, 0.25, 0.3565]], "relaxed_in": "r²SCAN", "starting_structure": "a guess, made by putting other elements into another crystal's structure, and relaxing or resizing it with learned potentials"}, "ground_state": {"method": "r²SCAN", "program": "dft", "energy_above_hull_meV_per_atom": 0, "band_gap_eV": 0.0, "magnetic_order": "none"}, "notes_on_the_results": {"notes": ["The bands touch, cross or nearly do, so any gap is under 0.05 eV.", "The band edges aren't followed once the gap has closed, so how far the bands overlap or have crossed is unknown.", "The remaining notes are on the crystal's structure and ground state.", "The ground state's bands, in r²SCAN, touch or overlap only slightly, and that functional can close a real gap."]}, "run_times": {"this_property": ["HSE06 single point with band energies (28 atoms, 32 k-points, bands at 1 k-point): 44 s on 32 vCPUs (Intel Xeon)."]}}